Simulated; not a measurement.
{"formula": "HSO3F", "space_group": "P2_12_12_1", "property": "spin–orbit splittings at the band edges", "method": {"name": "r²SCAN with spin–orbit coupling", "program": "dft", "known_error": "In our tests on 11 semiconductors with no atom heavier than tellurium, r²SCAN's split-off energies were typically 5% under the measured ones (in Carrier and Wei, arXiv:cond-mat/0403409), while its gaps are usually too narrow, and its spin splittings have had only one test against measurement (Sakano et al., arXiv:1205.3005)."}, "notes": ["The bands, and so the gap, were made self-consistent with spin–orbit coupling, with no atom moved.", "The remaining notes are on the crystal's structure and ground state.", "In a crystal of molecules, the gap in r²SCAN+rVV10 was typically 35 to 45% narrower than by G₀W₀ in our tests."], "structure": {"cell": {"a": 4.711, "b": 6.502, "c": 9.27}, "sites": [["H", "4a", 0.2068, 0.0633, 0.2979], ["S", "4a", 0.1614, 0.026, 0.5894], ["O", "4a", 0.2102, 0.9408, 0.4494], ["O", "4a", 0.2192, 0.1263, 0.1989], ["O", "4a", 0.2306, 0.2334, 0.6208], ["F", "4a", 0.1624, 0.5028, 0.8823]], "relaxed_in": "r²SCAN+rVV10", "starting_structure": "a measured one from the Crystallography Open Database"}, "values": {"r²SCAN_gap_without_the_coupling_eV": 7.11, "r²SCAN_gap_with_the_coupling_eV": 7.11, "valence_top_at": "Γ", "conduction_bottom_at": "Γ", "valence_spin_splitting_meV": 0, "valence_spin_splitting_coefficient_α_eV_Å": "under 0.05", "conduction_spin_splitting_meV": 0, "conduction_spin_splitting_coefficient_α_eV_Å": "under 0.05"}, "ground_state": {"method": "r²SCAN+rVV10", "program": "dft", "energy_above_hull_meV_per_atom": 0, "magnetic_order": "none"}, "notes_on_the_results": {"notes": ["Without the coupling, neither edge is a threefold level that lies clear of the other bands, so no split-off energy is given.", "Spins at the valence edge: the band's two branches lie within 1 meV of each other. Near Γ they have no splitting that is linear in k, or one with a coefficient under 0.05 eV Å. The fit gives about 0.005, which is too small to be resolved here.", "Spins at the conduction edge: the band's two branches lie within 1 meV of each other. Near Γ they have no splitting that is linear in k, or one with a coefficient under 0.05 eV Å.", "The remaining notes are on the crystal's structure and ground state.", "Its volume ends 7% smaller than in the measured structure from which it began. The calculation leaves out thermal and zero-point expansion."]}, "run_times": {"this_property": ["r²SCAN single point, 2 runs (24 atoms): 11 s (36 k-points) and 26 s (140 k-points) on 4 vCPUs (Intel Xeon).", "r²SCAN single point with band energies (24 atoms, 36 k-points, bands at 69 k-points): 7 s on 16 vCPUs (AMD EPYC).", "r²SCAN single point with band energies (24 atoms, 36 k-points, bands at 21 k-points): 16 s on 4 vCPUs (Intel Xeon).", "r²SCAN+SOC single point with band energies (24 atoms, 36 k-points, with a search for the band edges over many further k-points): 52 s on 16 vCPUs (AMD EPYC).", "Together these used 19 vCPU-minutes."]}}